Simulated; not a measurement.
{"formula": "Na2MgSnSe4", "space_group": "C2", "property": "Mössbauer parameters", "of": {"nucleus": "119Sn"}, "method": {"name": "r²SCAN+rVV10", "program": "dft", "known_error": "In our tests its isomer shifts missed 27 measured ones by 0.12 mm/s on average, and its splittings were typically a quarter off, and too large for tin(II)."}, "notes": ["The parameters are for atoms at rest. Velocities are for the γ ray of 23.87 keV. The splitting has the sign of eQVzz, for the excited level's tabulated quadrupole moment Q of −132 mb (Stone, IAEA, INDC(NDS)-0833, 2021).", "The isomer shift is against CaSnO₃ or SnO₂, from the density at the nucleus by a straight line that is fitted to the measured shifts of 27 sites. How well it ranks similar crystals hasn't been tested.", "Spin–orbit coupling is left out, which can move the gradients at and beside Sn. In our tests it moved some heavy elements' by next to nothing, and Bi's in Bi₂Se₃ by over half.", "The remaining notes are on the crystal's structure and ground state.", "The gap in r²SCAN+rVV10 is typically 20 to 30% too narrow, by our tests."], "caution": "The crystal's structure or ground state is in some doubt; see the notes after the results.", "structure": {"cell": {"a": 8.811, "b": 8.779, "c": 6.945, "beta": 129.49}, "sites": [["Na", "2a", 0, 0, 0], ["Na", "2b", 0, 0.221, 0.5], ["Mg", "2a", 0, 0.4432, 0], ["Sn", "2b", 0, 0.6682, 0.5], ["Se", "4c", 0.2174, 0.501, 0.468], ["Se", "4c", 0.2267, 0.7781, 0.9395]], "relaxed_in": "r²SCAN+rVV10", "starting_structure": "a calculated one, made by putting other elements into a structure from the Materials Project or the Crystallography Open Database and relaxing it with the learned potential PET-OMat"}, "values": {"sites": {"Sn": {"isomer_shift_mm_per_s": 1.54, "quadrupole_splitting_mm_per_s": -0.54, "Vzz_1e21_V_per_m2": 6.46, "asymmetry": 0.32, "Vzz_axis": "along b"}}}, "ground_state": {"method": "r²SCAN+rVV10", "program": "dft", "energy_above_hull_meV_per_atom": 35, "magnetic_order": "none"}, "notes_on_the_results": {"notes": ["By Löwdin's projections, Sn's valence shell holds 1.24 s and 2.07 p electrons, of which the p orbital along the axis of Vzz holds 0.68 electrons, and the two across it 0.70 each on average. These counts move charge from anions to cations, so they compare only between sites with like neighbours, and to about 0.03 electron. In our tests an imbalance of under 0.2 electron followed the gradient poorly. In a few test crystals an s electron was worth about +3.6 mm/s of shift, and a p electron −0.4.", "The remaining notes are on the crystal's structure and ground state.", "The crystal's relaxation moved far from the starting structure.", "The crystal lies 35 meV per atom above another structure of this formula, one from our own calculations in space group P2/c."]}, "run_times": {"this_property": ["r²SCAN+rVV10 single point with electric field gradients (8 atoms, 200 k-points): 48 s on 4 vCPUs (Intel Xeon).", "r²SCAN+rVV10 single point (8 atoms, 200 k-points): 79 s on 4 vCPUs (Intel Xeon).", "Together these used 8.5 vCPU-minutes."]}}